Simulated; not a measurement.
{"property": "XPS core-level shifts at a defect", "host": "β-Si₃N₄", "formula": "Si3N4", "space_group": "P6_3/m", "defect": "C on a site of Si", "symbol": "C_Si(-2)", "charge": -2, "series": ["Core-level shifts of C in β-Si₃N₄", "Core-level shifts of the host's atoms around a guest on a site of Si in β-Si₃N₄"], "method": "Every value is calculated by DFT, and not measured, in the plane-wave PAW program VASP 6.6.1. The cell has 168 sites, on a lattice from r²SCAN in our DFT code, with one mean-value k-point, a cutoff of 410 eV and the PAW files C, N and Si_GW. The start is the lowest state of this charge in an earlier search of many sites, shapes and spins, in r²SCAN and HSE06. Its relaxation is in the meta-GGA r²SCAN, as a closed shell. That state's bonds, charges and core levels are used to choose at most three atoms, within 5.5 Å of the defect. On that structure, r²SCAN, the screened hybrid HSE06 and the GGA PBEsol give each one's binding energy as the difference of two total energies (ΔSCF), without and with a whole core hole. Its electron leaves the cell, the valence electrons relax, and the atoms and the other core electrons are held. The hole has no spin, and there is no spin–orbit coupling. Such an energy holds a constant of the PAW file, so only its shift is given, from a reference in the same supercell. Our own code aligns each cell with the perfect one by its far atoms' core levels, and takes out the potential of a charged defect's images, as Kumagai and Oba's point charges (Phys. Rev. B 89, 195205) in the crystal's calculated static permittivity. Bader charges are from critic2, with the smooth valence density summed in the whole density's basins, so they can differ from all-electron ones. The warm-ups start from neutral atoms' density, which in a charged cell draws a harmless warning from VASP's mixer (BRMIX).", "definitions": "A positive shift is to a higher binding energy. It's that between two peaks of one sample, with one Fermi level, in the limit of few defects. A defect that moves the Fermi level also moves all the peaks together, which isn't counted. A charged defect's own potential is counted, with no screening by free carriers or by a nearby defect of the other sign. The initial-state part is from the Kohn–Sham core level in the ground state, and the screening part is the rest, which is negative where the electrons screen the hole better than at the reference. The final state is the one that an SCF with a closed shell reached, and there are no satellites, widths or intensities. Few atoms lie beside a dilute defect, so a shift doesn't show that its peak could be seen. A small v is a vacancy.", "lab_check": "This method missed its lab check, whose mark was a mean miss of 25%. On 36 shifts of a host's atom with one or two known bonds changed, r²SCAN's mean miss was 0.63 eV, or 56% of the measured shifts' mean size (59% in HSE06 and 52% in PBEsol). Of the 34 that were measured at 0.3 eV or more, it gave 33 the right sign and 1 almost no shift, but it gave the smaller shift of Si–H in silicon the wrong sign. All are lines of O, C, Si, Ge or As, so no metal's line was checked, and none was measured at a lone defect in a bulk crystal. They are of the same bond at a surface, at an interface or in a film, where its strain, screening and charge differ. Our shift was too large in 13 of the 14 where our defect was charged (mostly O–H), and too small in 15 of the 22 where it was neutral. On 6 shifts between two forms of a guest, mostly in heavily doped or implanted samples, r²SCAN's mean miss was 2.55 eV (89%), with every sign right. Most of that miss is from two shifts in SiO₂ between forms of opposite charge, which it made about 2.5 times too large.", "known_error": "In our tests in r²SCAN, a cell about twice as large moved 35 shifts at 16 charged defects by a mean 0.02 eV (1.5% of their mean size) and at most 0.08, and 12 shifts at 6 neutral ones by a mean 0.04 eV (6%) and at most 0.15, at a deep defect in silicon. A cutoff of 600 eV with harder PAW files for the light elements moved 20 shifts by a mean 0.01 eV (0.7%). Like atoms' core levels in the perfect cells differ by up to 0.04 eV, and mostly by under 0.01, so a shift of under 0.1 eV means little. Searching 61 defects again, with three times the random moves, found a lower state at 7 of their 183 stable charges (4%).", "notes": ["In our tests on a few gas molecules, the frozen core of this PAW file for Si made Si 2p shifts about 10% larger than all-electron ΔSCF's in PySCF with bonds to F or Cl, and about 20% with bonds to O."], "lines": [{"line": "C 1s", "atom": "C1", "which": "the defect's own C", "neighbours_in_r²SCAN": "3 N at 1.51 to 1.53 Å and 1 Si at 1.94 Å", "Bader_charge_in_r²SCAN_e": 0.45, "against": "the line of C_Si(0) in the same crystal", "shift_eV": {"r²SCAN": -4.53, "HSE06": -4.63, "PBEsol": -4.31}, "agreement_between_methods": "The three methods agree on the sign. They span 0.32 eV, or 7% of their mean size.", "parts_in_r²SCAN_eV": {"initial_state": -4.5, "screening": -0.03}, "alignment_and_images_included_in_r²SCAN_eV": -0.83, "reference_sites_in_r²SCAN": [{"neighbours": "4 N at 1.52 to 1.54 Å", "Bader_charge_e": 1.2}]}, {"line": "N 1s", "atom": "N3", "which": "the N whose bonds the defect changes most, or one of several such, which is on or near a site of its own, 1.5 Å from the nearest part of the defect", "neighbours_in_r²SCAN": "1 C at 1.51 Å and 2 Si at 1.71 to 1.72 Å", "Bader_charge_in_r²SCAN_e": -1.89, "against": "the line of N on the same kind of site in the perfect crystal", "shift_eV": {"r²SCAN": -1.43, "HSE06": -1.44, "PBEsol": -1.32}, "shift_from_the_mean_line_of_all_its_sites_eV": {"r²SCAN": -1.33, "HSE06": -1.34, "PBEsol": -1.23}, "agreement_between_methods": "The three methods agree on the sign. They span 0.12 eV, or 9% of their mean size.", "parts_in_r²SCAN_eV": {"initial_state": -1.16, "screening": -0.27}, "alignment_and_images_included_in_r²SCAN_eV": -0.89, "reference_sites_in_r²SCAN": [{"is_this_atom's": true, "share": 0.75, "neighbours": "3 Si at 1.73 to 1.74 Å", "Bader_charge_e": -2.31, "shift_from_the_mean_eV": 0.1}, {"share": 0.25, "neighbours": "3 Si at 1.73 Å", "Bader_charge_e": -2.31, "shift_from_the_mean_eV": -0.3}]}, {"line": "Si 2p", "atom": "Si5", "which": "the Si whose bonds the defect changes most, or one of several such, which is on or near a site of its own, 1.9 Å from the nearest part of the defect", "neighbours_in_r²SCAN": "4 N at 1.72 to 1.90 Å and 1 C at 1.94 Å", "Bader_charge_in_r²SCAN_e": 3.06, "against": "the line of Si in the perfect crystal", "shift_eV": {"r²SCAN": -1.93, "HSE06": -1.93, "PBEsol": -1.87}, "agreement_between_methods": "The three methods agree on the sign. They span 0.06 eV, or 3% of their mean size.", "parts_in_r²SCAN_eV": {"initial_state": -1.7, "screening": -0.23}, "alignment_and_images_included_in_r²SCAN_eV": -0.89, "reference_sites_in_r²SCAN": [{"neighbours": "4 N at 1.73 to 1.74 Å", "Bader_charge_e": 3.08}]}], "structure_in_r²SCAN": {"shape": "One C lies 0.91 Å from a 4-fold site of Si, with 3 N at 1.51 to 1.53 Å and 1 Si at 1.94 Å.", "largest_force_eV_per_Å": 0.02, "triplet_above_the_closed_shell_at_this_structure_and_k_point_eV": 3.51, "nearest_and_most_shifted_atoms": {"columns": "atom, x, y and z (Å from the defect's middle), Bader charge (e), and initial-state shift (eV; C 1s, N 1s and Si 2p) from its own site in the perfect crystal, or for one of the defect's own atoms from its reference", "rows": ["C1 0.000 0.000 0.000 +0.45 -4.50", "N2 -1.093 -0.811 -0.653 -1.90 -0.49", "N3 1.189 -0.727 0.584 -1.89 -1.16", "N4 0.203 1.369 -0.657 -1.91 -0.65", "Si5 0.272 -0.151 1.918 +3.06 -1.70", "Si6 0.180 2.435 0.713 +3.07 -1.13", "Si7 -2.534 0.140 -0.749 +3.07 -0.86", "N8 0.226 1.565 2.192 -2.32 -1.34", "N9 -1.260 -0.931 2.217 -2.31 -1.21", "N10 1.290 -0.826 -2.380 -2.22 -3.39", "N11 -2.638 1.095 0.703 -2.31 -0.82", "Si12 -1.315 -2.530 -0.747 +3.07 -0.76", "Si13 2.768 -1.370 0.569 +3.07 -1.10", "Si14 0.222 2.276 -2.165 +3.06 -0.69", "Si15 -2.598 0.127 2.145 +3.08 -0.87", "N16 0.198 -3.356 -0.770 -2.31 -1.01", "Si17 0.452 -0.292 -3.656 +3.08 -1.96", "N18 1.178 -0.660 3.507 -2.29 -1.27", "Si19 2.807 -1.394 -2.287 +3.08 -1.90"]}, "references": {"C_Si(0)": "One C lies on a 4-fold site of Si, with 4 N at 1.52 to 1.54 Å."}, "primitive_cell_Å": ["0.0000 0.0000 -2.9061", "3.8027 -6.5865 0.0000", "-7.6055 0.0000 0.0000"], "supercell_matrix": [[0, 2, 1], [0, 1, -1], [-4, -1, 0]], "nearest_image_Å": 13.2}, "run_times": ["r²SCAN relaxation in VASP, with core levels and a triplet's single point (168 atoms): 632 s on 16 vCPUs (Intel Xeon).", "r²SCAN relaxation of the perfect cell in VASP, with core levels and Bader charges (168 atoms): 447 s on 16 vCPUs (AMD EPYC).", "r²SCAN relaxation in VASP, with core levels, a triplet's single point and Bader charges (168 atoms): 821 s on 16 vCPUs (AMD EPYC).", "r²SCAN single point in VASP, and its Bader charges in critic2, 3 runs (168 atoms): 226 to 265 s each on 16 vCPUs (AMD EPYC).", "r²SCAN single points without a core hole and with each, in VASP, from a semilocal warm-up, 4 runs (168 atoms): 382 to 930 s each on 16 vCPUs (AMD EPYC).", "HSE06 single point without a core hole, in VASP, from a semilocal warm-up, 3 runs (168 atoms): 684 to 839 s each on 16 vCPUs (AMD EPYC, Intel Xeon).", "HSE06 single point with a core hole, in VASP, from a semilocal warm-up, 7 runs (168 atoms): 696 to 1,046 s each on 16 vCPUs (AMD EPYC, Intel Xeon).", "PBEsol single points without a core hole and with each, in VASP, from a semilocal warm-up, 4 runs (168 atoms): 148 to 368 s each on 16 vCPUs (AMD EPYC, Intel Xeon).", "PBEsol single point without a core hole, in VASP, from a semilocal warm-up (168 atoms): 168 s on 16 vCPUs (AMD EPYC)."]}